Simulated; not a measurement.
{"formula": "Co2F5", "space_group": "Cc", "property": "altermagnetism and spin splitting", "method": {"name": "r²SCAN+U (U = 2.3 eV on Co)", "program": "dft", "known_error": "Its classing of a given order agreed with a second analysis for all 137 antiferromagnets in our tests, and r²SCAN overstated the largest splitting by 40% in the one metal that we set against photoemission (Yang et al., arXiv:2405.12575)."}, "notes": ["These values belong to the calculated collinear order, which may well not be the real one, and another order would have others.", "The remaining notes are on the crystal's structure and ground state.", "In our tests on five chlorides and bromides, the gap in r²SCAN with a U was up to 1.5 eV too narrow. We have tested no fluoride, whose gap may be several eV too narrow.", "r²SCAN+U can choose the wrong magnetic order, or give one to a crystal that really has none.", "With a U, an order of the d orbitals can distort a crystal far more than it really does."], "values": {"is_altermagnet": true, "largest_spin_moment_within_a_sphere_μB": 3.06, "wave_type": "d", "mean_splitting_in_the_top_1_eV_of_filled_states_eV": 0.018, "mean_splitting_in_the_bottom_1_eV_of_empty_states_eV": 0.018, "largest_splitting_in_those_filled_states_eV": 0.085, "is_clearly_below_other_sorts_of_order": false, "best_other_order_less_best_altermagnet_meV_per_magnetic_atom": null}, "structure": {"cell": {"a": 4.821, "b": 9.83, "c": 7.295, "beta": 109.26}, "sites": [["Co", "4a", 0, 0.0231, 0], ["Co", "4a", 0.1394, 0.2735, 0.7813], ["F", "4a", 0.1175, 0.4146, 0.9377], ["F", "4a", 0.2308, 0.1314, 0.6499], ["F", "4a", 0.3311, 0.3265, 0.325], ["F", "4a", 0.3661, 0.1584, 0.0325], ["F", "4a", 0.4572, 0.3987, 0.7482]], "relaxed_in": "r²SCAN+U (U = 2.3 eV on Co)", "starting_structure": "a calculated one from the Open Quantum Materials Database"}, "ground_state": {"method": "r²SCAN+U", "program": "dft", "energy_above_hull_meV_per_atom": 65, "magnetic_order": "antiferromagnetic"}, "notes_on_the_results": {"notes": ["In the calculated order, spins are parallel out to 3.12 Å, and opposed in all of the Co1–Co2 pairs at 3.50 Å and in all of the Co1–Co1 pairs at 3.68 Å. An element's sites are numbered as they come in the structure. The real crystal's pattern can be another.", "It is an altermagnet, of d-wave type. No translation or inversion takes one spin's atoms to the other's, but a glide reflection does. So the two spins' bands are split, with a sign that changes across two surfaces through Γ. Of the orders that were searched, the best that isn't an altermagnet came out no higher than it. That compares the best order of each sort on the structure and k-points of the search's rougher runs, and so leaves out what each gains by relaxing. An order that alternates from cell to cell is no altermagnet. For each of the 5 distinct ways to double the cell, the one that is most like this order was also run, with no atom moved from this order's own relaxed structure. The lowest of those, which alternates across the (001) planes, lies 1.3 meV per Co higher.", "The splittings leave out spin–orbit coupling, and are between each band and the same band of the other spin at its k-point. A mean splitting is over a mesh of 1,009 k-points that is skewed to keep off the planes where symmetry allows no splitting. The largest splitting found in the top 1 eV of the filled states is 0.085 eV, between −1.01 and −0.93 eV from the valence top, at the zone-boundary point k = (0.5, 0.5, 0). Bands are paired in order of energy, which understates a splitting where they cross. Here k is in the reciprocal axes of the conventional cell.", "Its class and wave type belong to the distorted crystal, and can be others in space group Fdd2, with which the relaxation began.", "The remaining notes are on the crystal's structure and ground state.", "The crystal's relaxation began in space group Fdd2 with 14 atoms in the primitive cell, and didn't keep that symmetry.", "Against the structure on which the magnetic orders were first compared, the lowest one's relaxation shifts atoms by up to 0.10 Å."]}, "run_times": {"this_property": ["r²SCAN+U single point with band energies (14 atoms, 280 k-points, bands at 504 k-points, spin-polarised): 56 s on 16 vCPUs (AMD EPYC).", "r²SCAN+U single point, 6 runs (spin-polarised): from 21 s (14 atoms, 144 k-points) to 61 s (28 atoms, 72 k-points) on 16 vCPUs (AMD EPYC), summing to 5.2 min.", "Together these used 98 vCPU-minutes."]}}